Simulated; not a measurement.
{"formula": "Sn2TeSe6", "space_group": "C2/m", "property": "point defect", "of": {"defect": "F on Se's site", "site": ["Se", "4i", 0.1725, 0, 0.0898]}, "method": {"name": "r²SCAN+rVV10 supercell at one k-point, searched from several starting structures in PBEsol, corrected for its size, and set against HSE06's band edges", "program": "VASP 6.6.1, with our DFT code for the band edges and the permittivity, and pydefect 0.10.1 for the correction"}, "notes": ["F₂ is taken as no richer than at 1000 K and 1 bar, and all else is at 0 K.", "Only the nearest neighbours are listed, so longer bonds may be left out."], "caution": "Some of these results are doubtful; see the notes after them.", "structure": {"cell": {"a": 16.674, "b": 3.864, "c": 7.734, "beta": 103.06}, "sites": [["Sn", "4i", 0.3327, 0, 0.6649], ["Te", "2a", 0, 0, 0], ["Se", "4i", 0.1725, 0, 0.0898], ["Se", "4i", 0.166, 0, 0.5824], ["Se", "4i", 0.5002, 0, 0.7376]], "relaxed_in": "r²SCAN+rVV10", "starting_structure": "a calculated one from the Alexandria database"}, "values": {"host_band_gap_eV": 0.59, "stable_charges": [1, 0], "further_charges_may_be_stable": true, "transition_levels": [{"charges": "+1/0", "above_valence_band_eV": 0.58, "below_conduction_band_eV": 0.01, "kind": "shallow donor"}], "formation_energy_with_fermi_level_at_valence_band_top_eV": {"+1": 0.27, "0": 0.86}, "formation_energy_with_fermi_level_in_mid_gap_eV": 0.57, "growth_for_these_energies": {"favours_the_defect": "most", "chemical_potentials_from_elements_at_0_K_eV": {"F": -3.1, "Se": -0.01}, "in_equilibrium_with": ["the phases into which the crystal would decompose, in its place", "solid SnSe₂ from the Materials Project", "solid TeSe₂ from the Materials Project", "solid Sn₃F₈ from the Materials Project", "solid Te₂Se from our own calculations"]}}, "ground_state": {"method": "r²SCAN+rVV10", "program": "our DFT code", "energy_above_hull_meV_per_atom": 8, "magnetic_order": "none"}, "notes_on_the_results": {"notes": ["Charges from +1 to −1 were calculated, in a supercell of 54 atoms whose images lie 11.6 Å apart. There, at one mean-value k-point, away from Γ, VASP relaxed twelve defect structures with PBEsol, and then, with r²SCAN+rVV10, the best at each charge that the defect held. A relaxation stops, often at its first step in the second functional, once it is predicted to gain under 4 meV more in the first or 8 meV in the second, and that gain is counted. One that runs out of steps may have up to 50 meV left. The size correction (after Kumagai and Oba) uses a static permittivity of 9 to 66 by axis. Of three sites it is on the one that is lowest at a charge of +1, by 0.07 and 0.20 eV in PBEsol. Its other charges were started only there, and on another site its levels may differ.", "Aligned by the mean electrostatic potential, HSE06's valence-band top lies 0.12 eV below r²SCAN+rVV10's, and its conduction-band bottom 0.16 eV above r²SCAN+rVV10's, whose gap is 0.31 eV with the supercell's settings. These values leave out spin–orbit coupling, which hardly changes the ground state's gap. Unless it is said below, a deep level stays put while those edges move, so its depth changes by that edge's shift.", "The level (+1/0) is shallow: no deeper state of its electron was found by a search that began in PBEsol, and a hydrogen-like model with a calculated band mass of 0.36 free-electron masses binds it by under 0.01 eV.", "At a charge of +1, it has 2 Sn at 2.27 Å and 1 Te at 2.81 Å, where Se had 2 Sn at 2.72 Å and 1 Te at 2.80 Å, and lies 0.9 Å off the site.", "These energies put the crystal 8 meV per atom above its competing phases of other formulas, which is within the functional's error, so it is taken as level with them, which narrows the chemical potentials' range or fixes them.", "At a charge of −1 the extra electrons spread widely from each of the search's usual starting structures that settled in PBEsol, whose conduction band lies too low. So four distorted starting structures were relaxed again at a k-point where that band lies 0.40 eV higher. None gave a settled structure with those electrons localised in the gap. A DX centre isn't ruled out.", "The remaining notes are on the crystal's structure and ground state.", "In r²SCAN+rVV10, a gap as narrow as this crystal's is often half the real one, or less."], "on_the_method": {"known_error": "Twenty donors' levels were 0.15 eV from measured ones on average, but the seven deeper than 0.1 eV were 0.4 off and the worst 1.4; formation energies were 0.5 eV off for Schottky and Frenkel pairs, nearly all in halides, and a like calculation of neutral oxygen vacancies was 0.8 eV off."}}, "run_times": {"this_property": ["Our DFT code, r²SCAN single point, 2 runs (9 atoms): 8 s (36 k-points) and 15 s (160 k-points) on 4 vCPUs (AMD EPYC).", "Our DFT code, r²SCAN single point with band energies (9 atoms, 96 k-points, bands at 170 k-points): 19 s on 16 vCPUs (AMD EPYC).", "Our DFT code, r²SCAN single point with band energies (9 atoms, 96 k-points, bands at 53 k-points): 19 s on 4 vCPUs (AMD EPYC).", "Our DFT code, HSE06 single point with band energies (9 atoms, 80 k-points, bands at 6 k-points): 4.0 min on 16 vCPUs (Intel Xeon).", "Our DFT code, r²SCAN single point with band energies (9 atoms, 96 k-points, bands at 4 k-points): 20 s on 4 vCPUs (Intel Xeon).", "Our DFT code, r²SCAN DFPT Γ-point phonons, permittivity and Born charges with their ground state (9 atoms, 96 k-points, 288-point k-mesh for the density and further k-points of its own for the field's response): 4.3 min on 16 vCPUs (Intel Xeon).", "pydefect, finite-size charge corrections, 11 runs: 2 to 3 s each on 4 vCPUs, summing to 23 s.", "Its runs, timed or not, include those on the perfect crystal, and any on an element, but not those behind its hull of competing phases."]}}